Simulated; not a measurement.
{"formula": "Ta5NbMo6", "space_group": "Immm", "property": "optical response and colour of a metal", "method": {"name": "r²SCAN", "program": "dft", "known_error": "In our tests on 21 metals, its reflectance near 633 nm missed the measured one by 4 percentage points in the median, but by 19 to 28 in copper, TiN and AuAl₂, and in an earlier test by 38 in VN."}, "notes": ["The spectrum is that of independent particles, without local fields or spin–orbit coupling. The free electrons' damping isn't calculated, but taken as 0.1 eV. The transitions between bands are smeared by 0.1 eV, and their lifetimes, which would smooth peaks and dips, are left out.", "A reflectance is a flat surface's at normal incidence, and the colour is that of its mirror reflection in daylight. They and ε are means over polarisations. The film is free-standing and has that mean ε, and the sunlight is AM1.5G. The sphere is far smaller than the wavelength, and a value for a range is a mean over photon energy. The dip is the lowest clear local minimum from 390 to 750 nm, and its place is only rough.", "The lowest plasmon is taken as the first energy at which ε₁ rises through zero with an ε₂ under 2, or under 5 if that zero is sharp. The strongest peak of energy loss can lie far higher. Over 8 eV ε₁ often grazes zero, so the plasmon can be many eV wide, and another zero could have counted. Its energy hasn't been tested against measurement."], "values": {"unscreened_plasma_energy_of_free_electrons_eV": 7.72, "least_unscreened_plasma_energy_over_polarisations_eV": 7.45, "polarisation_of_plasmon_and_onset": "none, as they are those of the mean ε", "lowest_plasmon_eV": 11.27, "interband_onset_eV": null, "reflectance_percent": {"450 nm": 50, "550 nm": 50, "633 nm": 54, "650 nm": 56}, "permittivity_at_633_nm": {"ε1": -3.0, "ε2": 17}, "dip_in_reflectance": {"wavelength_nm": 490, "reflectance_percent": 49}, "interband_ε2": {"0.5 eV": 46, "0.75 eV": 32, "1 eV": 27, "1.25 eV": 29, "1.5 eV": 20, "2 eV": 16, "3 eV": 20, "5 eV": 19}, "plasmonic_quality_−ε1/ε2_at_633_nm": 0.18, "colour_CIELAB": {"L*": 77, "a*": 3, "b*": 1, "C*": 3}, "sunlight_absorbed_by_an_opaque_piece_percent": 33, "daylight_through_a_10_nm_film_percent": 25, "width_of_hyperbolic_range_eV": 0.0, "absorption_of_a_small_sphere_in_water_um2_per_um3": {"400 to 700 nm": 13, "700 to 1350 nm": 4.1}, "mean_interband_ε2_from_800_to_2500_nm": 30}, "structure": {"cell": {"a": 4.548, "b": 6.432, "c": 13.644}, "sites": [["Ta", "2a", 0, 0, 0], ["Ta", "4i", 0, 0, 0.3325], ["Ta", "4j", 0.5, 0, 0.1665], ["Nb", "2d", 0.5, 0, 0.5], ["Mo", "4h", 0, 0.2496, 0.5], ["Mo", "8l", 0, 0.2502, 0.1665]], "relaxed_in": "r²SCAN", "starting_structure": "a calculated one from the Alexandria database"}, "ground_state": {"method": "r²SCAN", "program": "dft", "energy_above_hull_meV_per_atom": 0, "magnetic_order": "none"}, "notes_on_the_results": {"notes": ["The free electrons' plasma energy is 7.72 eV (7.4 along a, 8.0 along b and 7.7 along c). The mean ε₁ first rises through zero at 2.15 eV, but with an ε₂ of 17 that is too damped to count as a plasmon. The lowest zero that is sharp, or has little loss, is the plasmon at 11.27 eV.", "Up to 8 eV, the mean ε₂ of the transitions between bands has a local peak of 24 at 4.2 eV. It is already over 1 at 0.3 eV, the lowest energy that is looked at, so no onset is given. A clear window, in which it stays under 1 just above the plasmon, is looked for only where the plasmon lies under 5 eV.", "The absorption of a small sphere of it in water has no strong, clear peak between 0.5 and 5 eV, but rises to 29 μm² per μm³ by 5 eV. The sphere's plasmon needs ε₁ near −3.5 and a small ε₂."]}, "run_times": {"this_property": ["r²SCAN single point with independent-particle optics (12 atoms, 320 k-points, 160-point k-mesh for the optics, 204 bands, k·p interpolation between the k-points): 4.1 min on 4 vCPUs (AMD EPYC)."]}}